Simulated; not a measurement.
{"formula": "TbNi2B2", "space_group": "C2/c", "property": "orbital make-up of the electronic states", "method": {"name": "r²SCAN, with Löwdin's projections of the states", "program": "our DFT code", "known_error": "In our tests on 61 crystals, our DFT code and VASP agreed within 0.05 eV on a centre and 1 point on a share nine times in ten, but another choice of orbitals often changes a share by 10 to 60% of itself, and typically moves a centre by 0.1 eV, or by 0.3 for an early metal's d and 0.7 for a metal's p."}, "notes": ["Our DFT code projects the states on free atoms' orbitals, made orthogonal by Löwdin's method, and our own script averages over energy, so counts and shares are approximate.", "A shell's centre is the mean energy of the middle 80% of its filled states, over all its element's atoms, and its marks are the means around their 10% and 90% points. Its count includes its share of the bonds, so a formally empty shell has one too.", "Energies are from the Fermi level, and states are counted down to −12 eV, or −17 for Tb 5d and B 2p. A shell may have gaps between its marks, so its centre is a mean and needn't be a level. Weight in a distant band can pull a mark far out, and the centre too.", "Densities of states are of both spins, and are converged to about 5%, except beside narrow peaks and in dips. Those at the Fermi level are averaged over about 0.1 eV, so beside a steep edge they take in its tail.", "The rest of the states lies in shells that aren't named, such as most elements' outer s, or in no orbital, as between the atoms. Most metals' empty p shells aren't projected on, so their neighbours' counts and shares take in part of that weight.", "The d shell of Tb is wide enough to take in part of the neighbours' states, so its weight in the filled states and at the Fermi level can be too high.", "The remaining notes are on the crystal's structure and ground state.", "Tb is calculated as trivalent, with its 4f electrons held in the core, so their moment and levels are left out. Its PAW file is pslibrary's, regenerated with an added f projector that was set by agreement with VASP."], "structure": {"cell": {"a": 8.383, "b": 5.29, "c": 6.795, "beta": 126.95}, "sites": [["Tb", "4e", 0, 0.1199, 0.25], ["Ni", "8f", 0.1248, 0.4056, 0.7001], ["B", "8f", 0.1711, 0.3258, 0.0265]], "relaxed_in": "r²SCAN", "starting_structure": "a measured one from the Crystallography Open Database"}, "values": {"filled_shells": {"Tb 5d": {"electrons_per_atom": 2.1, "centre_eV": -3.14, "lower_mark_eV": -8.0, "upper_mark_eV": -0.5}, "Ni 3d": {"electrons_per_atom": 8.7, "centre_eV": -2.71, "lower_mark_eV": -4.7, "upper_mark_eV": -1.4}, "B 2p": {"electrons_per_atom": 2.7, "centre_eV": -4.1, "lower_mark_eV": -7.5, "upper_mark_eV": -1.0}}, "states_at_the_fermi_level_per_eV_per_atom": 0.44, "mean_states_per_eV_per_atom_in_ranges_from_the_fermi_level": {"−1.5 to 0 eV": 0.46, "−0.3 to 0 eV": 0.42, "0 to 0.3 eV": 0.43, "0 to 1.5 eV": 0.42}, "shares_at_the_fermi_level_percent": {"Ni 3d": 40, "B 2p": 26, "Tb 5d": 25, "the rest": 8}, "states_at_the_fermi_level_per_eV_per_atom_of_its_element": {"Tb 5d": 0.55, "Ni 3d": 0.44, "B 2p": 0.29}}, "ground_state": {"method": "r²SCAN", "program": "our DFT code", "energy_above_hull_meV_per_atom": 0, "magnetic_order_without_4f_moments": "none"}, "notes_on_the_results": {"notes": ["Within 1.5 eV of the Fermi level the density of states, per eV and atom and averaged over about 0.1 eV, is highest (0.87) at −1.40 eV. Within 1.5 eV of the Fermi level it is lowest (0.23) at −0.50 eV."]}, "run_times": {"this_property": ["Our DFT code, r²SCAN single point with density of states (10 atoms, 9×9×9 k-mesh, 16×16×16 k-mesh for the density of states): 47 s on 16 vCPUs (AMD EPYC)."]}}